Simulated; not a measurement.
{"formula": "Rh3PdZn4", "space_group": "I4/mmm", "property": "orbital make-up of the electronic states", "method": {"name": "r²SCAN, with Löwdin's projections of the states", "program": "our DFT code", "known_error": "In our tests on 61 crystals, our DFT code and VASP agreed within 0.05 eV on a centre and 1 point on a share nine times in ten, but another choice of orbitals often changes a share by 10 to 60% of itself, and typically moves a centre by 0.1 eV, or by 0.3 for an early metal's d and 0.7 for a metal's p."}, "notes": ["Our DFT code projects the states on free atoms' orbitals, made orthogonal by Löwdin's method, and our own script averages over energy, so counts and shares are approximate.", "A shell's centre is the mean energy of the middle 80% of its filled states, over all its element's atoms, and its marks are the means around their 10% and 90% points. Its count includes its share of the bonds, so a formally empty shell has one too.", "In our tests against measurement (in arXiv:1505.05245 and arXiv:2007.11150), r²SCAN put the d states of Zn and Cd 1.6 to 3.2 eV too high.", "Energies are from the Fermi level, and states are counted down to −12 eV, or −17 for Zn 3d. A shell may have gaps between its marks, so its centre is a mean and needn't be a level. Weight in a distant band can pull a mark far out, and the centre too.", "Densities of states are of both spins, and are converged to about 5%, except beside narrow peaks and in dips. Those at the Fermi level are averaged over about 0.1 eV, so beside a steep edge they take in its tail.", "The rest of the states lies in shells that aren't named, such as most elements' outer s, or in no orbital, as between the atoms. Most metals' empty p shells aren't projected on, so their neighbours' counts and shares take in part of that weight."], "values": {"filled_shells": {"Rh 4d": {"electrons_per_atom": 8.8, "centre_eV": -1.93, "lower_mark_eV": -4.7, "upper_mark_eV": -0.6}, "Pd 4d": {"electrons_per_atom": 9.5, "centre_eV": -3.02, "lower_mark_eV": -5.3, "upper_mark_eV": -1.3}, "Zn 3d": {"electrons_per_atom": 10.0, "centre_eV": -6.83, "lower_mark_eV": -7.2, "upper_mark_eV": -5.9}}, "states_at_the_fermi_level_per_eV_per_atom": 0.36, "mean_states_per_eV_per_atom_in_ranges_from_the_fermi_level": {"−1.5 to 0 eV": 1.12, "−0.3 to 0 eV": 0.47, "0 to 0.3 eV": 0.37, "0 to 1.5 eV": 0.22}, "shares_at_the_fermi_level_percent": {"Rh 4d": 68, "Pd 4d": 8, "Zn 3d": 2, "the rest": 22}, "states_at_the_fermi_level_per_eV_per_atom_of_its_element": {"Rh 4d": 0.66, "Pd 4d": 0.24, "Zn 3d": 0.013}}, "structure": {"cell": {"a": 4.237, "c": 11.954}, "sites": [["Rh", "2a", 0, 0, 0], ["Rh", "4e", 0, 0, 0.2496], ["Pd", "2b", 0, 0, 0.5], ["Zn", "8g", 0, 0.5, 0.1266]], "relaxed_in": "r²SCAN", "starting_structure": "a guess, made by putting other elements into another crystal's structure, and relaxing or resizing it with learned potentials"}, "ground_state": {"method": "r²SCAN", "program": "our DFT code", "energy_above_hull_meV_per_atom": 0, "magnetic_order": "none"}, "notes_on_the_results": {"notes": ["Within 1.5 eV of the Fermi level the density of states, per eV and atom and averaged over about 0.1 eV, is highest (1.86) at −0.80 eV. It stays above half of that from −2.23 to −0.43 eV, which reaches beyond those 1.5 eV. Within 1.5 eV of the Fermi level it is lowest (0.14) at +0.80 eV."]}, "run_times": {"this_property": ["Our DFT code, r²SCAN single point with density of states (8 atoms, 9×9×9 k-mesh, 17×17×17 k-mesh for the density of states): 18 s on 16 vCPUs (AMD EPYC)."]}}